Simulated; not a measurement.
{"formula": "ScSb", "space_group": "Fm-3m", "property": "surface energy and work function", "of": {"face": "(1 1 0)", "termination": "half a plane of ScSb, with ScSb at 2.07 Å beneath it as cut"}, "method": {"name": "r²SCAN+rVV10 on a slab", "program": "dft", "known_error": "In our r²SCAN tests, work functions were 0.2 eV too low on average and up to 0.7 (37 faces of 16 crystals), and five elements' mean surface energies within 21% of measurement; compounds' are untested."}, "notes": ["The surface stress is rough: in our test on one face of a metal, it went from 0.8 to 1.9 N/m with the mesh and the thickness.", "The cut leaves half of one plane on each side, and a face that ends in a whole plane can have very different values.", "The cut breaks 16.5 Sc–Sb (2.93 Å) bonds per nm², for the two new faces together.", "The slab is bare and stoichiometric. A learned potential (PET-OMat) chose its cut and starting positions, from which r²SCAN+rVV10 relaxed it. A reconstruction may have been missed, and no other thickness was tried.", "The values leave out spin–orbit coupling."], "values": {"surface_energy_J_per_m2": 1.09, "work_function_eV": 4.39, "tensile_surface_stress_averaged_over_directions_N_per_m": 0.8, "outer_atoms_move_out_from_slab_middle_A": {"Sc": -0.31, "Sb": 0.09}}, "structure": {"cell": {"a": 5.859}, "sites": [["Sc", "4a", 0, 0, 0], ["Sb", "4b", 0.5, 0.5, 0.5]], "relaxed_in": "r²SCAN+rVV10", "starting_structure": "a measured one from the Crystallography Open Database", "slab": {"atoms": 32, "thickness_A": 16.6, "surface_cell": {"a": 5.86, "b": 8.29, "gamma": 90.0}}}, "ground_state": {"method": "r²SCAN+rVV10", "program": "dft", "energy_above_hull_meV_per_atom": 0, "magnetic_order": "none"}, "notes_on_the_results": {"notes": ["Another cut of this face gives 1.3 J/m²."]}, "run_times": {"this_property": ["The learned potential PET-OMat, first guess at the structure, which DFT may not use (2 atoms): 8 s on 4 vCPUs (AMD EPYC).", "The learned potential PET-OMat, screening and relaxations of candidate slabs, 3 runs (at most 112 atoms): from 24 s (1 face) to 51 s (7 faces) on 16 vCPUs (AMD EPYC), summing to 1.9 min.", "r²SCAN+rVV10 relaxation in a fixed cell, 5 runs (cell with vacuum): from 8 s (10 atoms, 81 k-points, 3 steps) to 46 s (32 atoms, 35 k-points, 5 steps) on 16 vCPUs (AMD EPYC), summing to 2.4 min.", "r²SCAN+rVV10 single point, 5 runs: from 18 s (2 atoms, 4,508 k-points) to 63 s (4 atoms, 2,240 k-points) on 4 vCPUs (AMD EPYC), summing to 3.4 min.", "r²SCAN+rVV10 single point, 4 runs (cell with vacuum): from 22 s (16 atoms, 140 k-points) to 39 s (32 atoms, 70 k-points) on 16 vCPUs (AMD EPYC), summing to 2.1 min.", "Together these used 1.9 vCPU-hours.", "These runs were for 5 cuts of its faces together."]}}